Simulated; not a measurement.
{"material": "amorphous MgZrO₃ on Ge", "family": "amorphous insulators on silicon, germanium and other cubic channels", "design": {"channel": "Ge", "host": "Mg", "guest": "Zr", "share": 0.5, "nitrogen": 0}, "what": "one periodic stack of amorphous MgZrO₃ and Ge(001), with two interfaces", "formula": "Mg27Zr27Ge88O97", "method": "A stack is periodic, with two abrupt interfaces on Ge(001), and has no native oxide, interlayer, hydrogen or fixed charge. The insulator has just enough extra anions to take the electrons of the faces' cut bonds. The insulator was melted and quenched between the faces by the learned potential PET-MAD, with every mass set to 25 u, under restraints that keep the channel whole, its back bonds free of anions, the anions apart and the film unpolarised. Then r²SCAN relaxed it for up to about eight steps at one k-point, with the channel's inner planes held, and lined up the two sides by the potentials at their atoms. The insulator's edges are medians over 6 cells of the glass alone, which PET-MAD quenched and r²SCAN relaxed. They are from PBE0 with 1/ε∞ of exact exchange, in one snapshot of PET-MAD's zero-point and 300 K vibrations. The channel's edges are HSE06's at r²SCAN's lattice, with the valence edge raised as spin–orbit coupling raises r²SCAN's. The code is our DFT code, but for the channel's lattice and spin–orbit shift and the glass's ε∞, which are VASP's.", "check_against_measurements": {"summary": "This method failed its check, against internal photoemission from one group on 12 channels and photoemission from seven groups on silicon. Between channels, a change in the insulator's conduction edge over the channel's valence edge was 0.68 eV off (root mean square), where 0.5 was allowed and predicting no change gives 0.70. A change of insulator was 0.69 eV off for electrons, against 0.64, and 0.87 for holes, against 0.92. Without silica, both were about twice as far off as predicting no change. Against internal photoemission, the conduction edges of insulators other than silica lay 0.5 eV too low on silicon, on average, and 0.5 eV too high on germanium. Barriers for holes were 0.7 eV too high on average, and Al₂O₃'s and HfO₂'s on silicon 0.9 to 2.3 eV too high. Nine of the alloy channels weren't compared, SiGe among them. The channel's gap, which the barrier for electrons subtracts, is unchecked, as are the density, the permittivity and the bonds.", "properties": {}}, "caveats": ["The potential feels no long-range field, and it sets where the ions near the interface end up, and so the interface's dipole. Melting eight pairs again in r²SCAN moved their mean barriers by up to 0.7 eV, and the standard errors leave that out.", "A stack has a gap if r²SCAN gives it over 0.3 eV at its one k-point. The others are averaged in, and the mean is unsound if they are the majority.", "By our own rule, a cell is partly crystallised if its cations' strongest Bragg peak is over half a perfect crystal's. Glassy ones have 0.15 to 0.4 of it, and some lie between.", "The hybrid's gaps of these glasses can miss those of real films by about 2 eV either way. Silica's is 9.9 eV against a measured 8.9 (Afanas'ev and Stesmans, 2000)."], "this_stack": {"electron_barrier_ev": 2.604, "hole_barrier_ev": 2.741, "r2scan_gap_at_one_k_point_ev": 0.913}, "mean_of_all_stacks": {"electron_barrier_ev": 2.514, "hole_barrier_ev": 2.831, "percent_with_a_gap": 100.0}, "partly_crystallised": false, "strongest_bragg_peak_of_the_cations": 0.315, "mean_atom_of_the_channel_faces": {"bonds_to_insulator_anions": 2.0, "bonds_to_insulator_cations": 0.125, "bonds_along_the_face": 0.0, "share_with_under_four_bonds": 0.0}, "largest_force_left_ev_angstrom": 0.05, "quench_ps": 13.8, "structure_from_learned_potential": {"lattice_angstrom": [[11.361, 0.0, 0.0], [0.0, 11.361, 0.0], [0.0, 0.0, 31.605]], "sites_fractional": [["Ge", 0.0232, 0.0065, 0.4529], ["Ge", 0.2369, 0.2305, 0.4469], ["Ge", 0.9725, 0.479, 0.4505], ["Ge", 0.2518, 0.7517, 0.4586], ["Ge", 0.4684, 0.9647, 0.4478], ["Ge", 0.7688, 0.2569, 0.4488], ["Ge", 0.5229, 0.5235, 0.4542], ["Ge", 0.7341, 0.7347, 0.4458], ["Ge", 0.1217, 0.3752, 0.4067], ["Ge", 0.3722, 0.1164, 0.4034], ["Ge", 0.1247, 0.8642, 0.4073], ["Ge", 0.3745, 0.6264, 0.4095], ["Ge", 0.622, 0.3719, 0.4079], ["Ge", 0.8816, 0.1164, 0.4065], ["Ge", 0.6169, 0.8696, 0.4032], ["Ge", 0.8682, 0.616, 0.4022], ["Ge", 0.999, 0.2485, 0.3605], ["Ge", 0.2448, 0.9925, 0.3599], ["Ge", 0.9974, 0.7458, 0.361], ["Ge", 0.2508, 0.5009, 0.3626], ["Ge", 0.4986, 0.2477, 0.3614], ["Ge", 0.7491, 0.9984, 0.3613], ["Ge", 0.4943, 0.7447, 0.3594], ["Ge", 0.743, 0.493, 0.3591], ["Ge", 0.125, 0.125, 0.3145], ["Ge", 0.375, 0.375, 0.3145], ["Ge", 0.125, 0.625, 0.3145], ["Ge", 0.375, 0.875, 0.3145], ["Ge", 0.625, 0.125, 0.3145], ["Ge", 0.875, 0.375, 0.3145], ["Ge", 0.625, 0.625, 0.3145], ["Ge", 0.875, 0.875, 0.3145], ["Ge", 0.0, 0.0, 0.2696], ["Ge", 0.25, 0.25, 0.2696], ["Ge", 0.0, 0.5, 0.2696], ["Ge", 0.25, 0.75, 0.2696], ["Ge", 0.5, 0.0, 0.2696], ["Ge", 0.75, 0.25, 0.2696], ["Ge", 0.5, 0.5, 0.2696], ["Ge", 0.75, 0.75, 0.2696], ["Ge", 0.125, 0.375, 0.2247], ["Ge", 0.375, 0.125, 0.2247], ["Ge", 0.125, 0.875, 0.2247], ["Ge", 0.375, 0.625, 0.2247], ["Ge", 0.625, 0.375, 0.2247], ["Ge", 0.875, 0.125, 0.2247], ["Ge", 0.625, 0.875, 0.2247], ["Ge", 0.875, 0.625, 0.2247], ["Ge", 0.0, 0.25, 0.1797], ["Ge", 0.25, 0.0, 0.1797], ["Ge", 0.0, 0.75, 0.1797], ["Ge", 0.25, 0.5, 0.1797], ["Ge", 0.5, 0.25, 0.1797], ["Ge", 0.75, 0.0, 0.1797], ["Ge", 0.5, 0.75, 0.1797], ["Ge", 0.75, 0.5, 0.1797], ["Ge", 0.125, 0.125, 0.1348], ["Ge", 0.375, 0.375, 0.1348], ["Ge", 0.125, 0.625, 0.1348], ["Ge", 0.375, 0.875, 0.1348], ["Ge", 0.625, 0.125, 0.1348], ["Ge", 0.875, 0.375, 0.1348], ["Ge", 0.625, 0.625, 0.1348], ["Ge", 0.875, 0.875, 0.1348], ["Ge", 0.0042, 0.0003, 0.0876], ["Ge", 0.2445, 0.2564, 0.0915], ["Ge", 0.9991, 0.5035, 0.0869], ["Ge", 0.2463, 0.7552, 0.0862], ["Ge", 0.5016, 0.0006, 0.0864], ["Ge", 0.7534, 0.2497, 0.088], ["Ge", 0.4948, 0.5048, 0.0906], ["Ge", 0.7421, 0.7607, 0.0867], ["Ge", 0.1338, 0.3812, 0.0431], ["Ge", 0.3684, 0.1336, 0.0481], ["Ge", 0.1308, 0.8864, 0.0373], ["Ge", 0.3748, 0.6293, 0.0428], ["Ge", 0.6232, 0.3825, 0.0479], ["Ge", 0.8888, 0.1326, 0.0419], ["Ge", 0.6221, 0.8859, 0.0337], ["Ge", 0.8727, 0.6377, 0.0435], ["Ge", 0.0344, 0.2412, 0.9959], ["Ge", 0.2503, 0.0375, 0.9936], ["Ge", 0.9771, 0.7778, 0.9953], ["Ge", 0.2705, 0.4908, 0.9946], ["Ge", 0.4763, 0.2774, 0.0064], ["Ge", 0.7827, 0.0077, 0.9913], ["Ge", 0.5013, 0.7318, 0.9914], ["Ge", 0.7228, 0.528, 0.0034], ["Zr", 0.4734, 0.3487, 0.909], ["Mg", 0.7037, 0.3694, 0.8419], ["O", 0.56, 0.961, 0.5857], ["O", 0.0302, 0.4733, 0.8845], ["O", 0.5214, 0.3727, 0.8411], ["O", 0.992, 0.7471, 0.8634], ["O", 0.5092, 0.1752, 0.6437], ["Mg", 0.3126, 0.8647, 0.9118], ["Zr", 0.1868, 0.1325, 0.6757], ["O", 0.9838, 0.5455, 0.5002], ["O", 0.7295, 0.2122, 0.4996], ["O", 0.111, 0.2483, 0.8651], ["Zr", 0.8098, 0.5964, 0.6097], ["O", 0.0046, 0.3214, 0.9503], ["O", 0.7369, 0.5864, 0.729], ["Mg", 0.8335, 0.7072, 0.6972], ["Mg", 0.8493, 0.6443, 0.8551], ["O", 0.3361, 0.2266, 0.7087], ["O", 0.144, 0.1412, 0.9736], ["Zr", 0.0922, 0.5846, 0.6673], ["Zr", 0.8468, 0.2829, 0.6557], ["Mg", 0.203, 0.1224, 0.5269], ["O", 0.3241, 0.5461, 0.8285], ["O", 0.8173, 0.1099, 0.6479], ["O", 0.7504, 0.4859, 0.551], ["Mg", 0.362, 0.6537, 0.6124], ["Mg", 0.907, 0.8493, 0.5372], ["O", 0.4318, 0.7812, 0.6499], ["O", 0.6922, 0.1707, 0.8111], ["O", 0.5636, 0.6737, 0.834], ["O", 0.5018, 0.5271, 0.9059], ["Mg", 0.1537, 0.3613, 0.915], ["Mg", 0.0524, 0.3296, 0.7407], ["Mg", 0.0572, 0.7846, 0.7398], ["O", 0.8765, 0.889, 0.9711], ["O", 0.6957, 0.7013, 0.5703], ["O", 0.9124, 0.2954, 0.5892], ["O", 0.328, 0.0501, 0.5607], ["Zr", 0.9894, 0.3466, 0.8399], ["O", 0.7888, 0.0977, 0.9457], ["Mg", 0.3838, 0.1766, 0.6004], ["O", 0.9311, 0.6798, 0.5611], ["Zr", 0.4105, 0.4267, 0.7926], ["O", 0.615, 0.9902, 0.9007], ["O", 0.2871, 0.4698, 0.7467], ["Mg", 0.8781, 0.4062, 0.9181], ["Zr", 0.5193, 0.1848, 0.7086], ["O", 0.8988, 0.3247, 0.7139], ["O", 0.189, 0.0508, 0.8036], ["O", 0.5331, 0.999, 0.4959], ["O", 0.7463, 0.4381, 0.641], ["O", 0.8067, 0.6881, 0.7982], ["O", 0.7604, 0.3998, 0.7804], ["Zr", 0.4087, 0.653, 0.872], ["Mg", 0.2924, 0.1277, 0.7609], ["O", 0.6247, 0.6358, 0.9775], ["O", 0.7037, 0.9115, 0.6422], ["Zr", 0.509, 0.1879, 0.8205], ["Zr", 0.0975, 0.6046, 0.5536], ["O", 0.9485, 0.8719, 0.6901], ["O", 0.0031, 0.8962, 0.7878], ["O", 0.1743, 0.7354, 0.7858], ["Mg", 0.5564, 0.6101, 0.5455], ["O", 0.3171, 0.2926, 0.899], ["O", 0.465, 0.4996, 0.5049], ["O", 0.5969, 0.2184, 0.8841], ["O", 0.0979, 0.186, 0.5664], ["O", 0.2757, 0.5468, 0.6517], ["O", 0.3409, 0.0035, 0.9498], ["O", 0.1933, 0.6917, 0.5051], ["O", 0.1408, 0.1121, 0.4664], ["Zr", 0.6422, 0.4395, 0.7267], ["O", 0.8451, 0.2735, 0.8713], ["O", 0.6489, 0.8792, 0.8035], ["Zr", 0.0431, 0.8416, 0.634], ["Mg", 0.6736, 0.5792, 0.9147], ["Mg", 0.6487, 0.0781, 0.6219], ["O", 0.5096, 0.5439, 0.6012], ["Zr", 0.6345, 0.6985, 0.7734], ["O", 0.0073, 0.7228, 0.9453], ["O", 0.7799, 0.4978, 0.8721], ["O", 0.758, 0.4658, 0.9549], ["O", 0.743, 0.737, 0.8954], ["Mg", 0.5632, 0.9456, 0.7552], ["O", 0.8159, 0.7741, 0.4899], ["O", 0.9611, 0.2289, 0.79], ["O", 0.7084, 0.6795, 0.651], ["O", 0.5337, 0.31, 0.7596], ["O", 0.6918, 0.2661, 0.7039], ["O", 0.5323, 0.5421, 0.7617], ["O", 0.4188, 0.746, 0.9453], ["Mg", 0.9901, 0.0906, 0.6059], ["Zr", 0.4411, 0.9248, 0.5443], ["O", 0.4526, 0.7525, 0.5639], ["O", 0.9944, 0.9597, 0.5029], ["O", 0.2983, 0.9914, 0.7038], ["Zr", 0.6229, 0.8446, 0.8652], ["O", 0.3589, 0.8654, 0.4752], ["O", 0.1552, 0.7105, 0.6026], ["O", 0.6407, 0.6237, 0.4739], ["Mg", 0.4817, 0.0806, 0.9201], ["O", 0.1852, 0.9588, 0.8796], ["Mg", 0.1815, 0.5641, 0.7877], ["O", 0.4976, 0.4015, 0.6803], ["O", 0.4671, 0.0856, 0.7671], ["O", 0.4778, 0.7986, 0.7424], ["Mg", 0.0287, 0.0676, 0.7739], ["O", 0.989, 0.6272, 0.7228], ["O", 0.1223, 0.4187, 0.6903], ["O", 0.948, 0.9235, 0.5913], ["O", 0.4451, 0.8305, 0.8711], ["O", 0.3374, 0.2582, 0.8048], ["O", 0.8552, 0.0562, 0.748], ["O", 0.7381, 0.8278, 0.7318], ["O", 0.5183, 0.2191, 0.9572], ["O", 0.9402, 0.6804, 0.6455], ["O", 0.1217, 0.1641, 0.732], ["Mg", 0.8207, 0.6179, 0.5184], ["Zr", 0.7999, 0.223, 0.7614], ["Zr", 0.1215, 0.8353, 0.8349], ["Zr", 0.3045, 0.404, 0.688], ["O", 0.412, 0.0882, 0.8612], ["Zr", 0.6006, 0.7904, 0.6174], ["Zr", 0.3429, 0.8243, 0.702], ["O", 0.174, 0.7551, 0.6894], ["O", 0.0314, 0.22, 0.6499], ["O", 0.2357, 0.7219, 0.8807], ["O", 0.6229, 0.0402, 0.7082], ["Zr", 0.5569, 0.3814, 0.6184], ["Mg", 0.8899, 0.8338, 0.908], ["O", 0.0357, 0.4579, 0.789], ["Mg", 0.8835, 0.5431, 0.765], ["Zr", 0.7811, 0.3146, 0.5491], ["O", 0.2893, 0.2624, 0.4975], ["O", 0.0237, 0.4975, 0.611], ["Zr", 0.7913, 0.9673, 0.695], ["O", 0.8192, 0.9566, 0.8609], ["O", 0.441, 0.322, 0.5767], ["O", 0.3934, 0.3941, 0.9791], ["Zr", 0.7501, 0.1103, 0.8843], ["O", 0.1947, 0.4507, 0.5572], ["O", 0.1243, 0.0005, 0.6395], ["O", 0.6782, 0.2516, 0.593], ["Mg", 0.1061, 0.6258, 0.9081], ["Zr", 0.2376, 0.1203, 0.8583], ["O", 0.8716, 0.3663, 0.4685], ["Mg", 0.8293, 0.8825, 0.7968], ["O", 0.2542, 0.2662, 0.6342], ["Zr", 0.1043, 0.3302, 0.6007], ["Mg", 0.3477, 0.3938, 0.5325], ["O", 0.2072, 0.513, 0.9448]]}, "structure_after_r2scan": {"lattice_angstrom": [[11.361, 0.0, 0.0], [0.0, 11.361, 0.0], [0.0, 0.0, 31.605]], "sites_fractional": [["Ge", 0.0241, 0.0102, 0.4542], ["Ge", 0.2394, 0.2298, 0.447], ["Ge", 0.9754, 0.4768, 0.449], ["Ge", 0.2584, 0.7561, 0.4586], ["Ge", 0.472, 0.9688, 0.4463], ["Ge", 0.7694, 0.2605, 0.449], ["Ge", 0.5235, 0.5247, 0.4543], ["Ge", 0.7352, 0.7341, 0.4452], ["Ge", 0.1244, 0.3732, 0.4064], ["Ge", 0.3726, 0.1184, 0.4028], ["Ge", 0.1251, 0.8669, 0.4089], ["Ge", 0.3761, 0.627, 0.4098], ["Ge", 0.6229, 0.3729, 0.4085], ["Ge", 0.8827, 0.1195, 0.4076], ["Ge", 0.6192, 0.8708, 0.4029], ["Ge", 0.8704, 0.6169, 0.4021], ["Ge", 0.9993, 0.2485, 0.3601], ["Ge", 0.2448, 0.9927, 0.3598], ["Ge", 0.9996, 0.7479, 0.3607], ["Ge", 0.2518, 0.5012, 0.362], ["Ge", 0.5, 0.2491, 0.3606], ["Ge", 0.7513, 0.0006, 0.3609], ["Ge", 0.4956, 0.7451, 0.3591], ["Ge", 0.744, 0.4937, 0.3589], ["Ge", 0.125, 0.125, 0.3145], ["Ge", 0.375, 0.375, 0.3145], ["Ge", 0.125, 0.625, 0.3145], ["Ge", 0.375, 0.875, 0.3145], ["Ge", 0.625, 0.125, 0.3145], ["Ge", 0.875, 0.375, 0.3145], ["Ge", 0.625, 0.625, 0.3145], ["Ge", 0.875, 0.875, 0.3145], ["Ge", 0.0, 0.0, 0.2696], ["Ge", 0.25, 0.25, 0.2696], ["Ge", 0.0, 0.5, 0.2696], ["Ge", 0.25, 0.75, 0.2696], ["Ge", 0.5, 0.0, 0.2696], ["Ge", 0.75, 0.25, 0.2696], ["Ge", 0.5, 0.5, 0.2696], ["Ge", 0.75, 0.75, 0.2696], ["Ge", 0.125, 0.375, 0.2247], ["Ge", 0.375, 0.125, 0.2247], ["Ge", 0.125, 0.875, 0.2247], ["Ge", 0.375, 0.625, 0.2247], ["Ge", 0.625, 0.375, 0.2247], ["Ge", 0.875, 0.125, 0.2247], ["Ge", 0.625, 0.875, 0.2247], ["Ge", 0.875, 0.625, 0.2247], ["Ge", 0.0, 0.25, 0.1797], ["Ge", 0.25, 0.0, 0.1797], ["Ge", 0.0, 0.75, 0.1797], ["Ge", 0.25, 0.5, 0.1797], ["Ge", 0.5, 0.25, 0.1797], ["Ge", 0.75, 0.0, 0.1797], ["Ge", 0.5, 0.75, 0.1797], ["Ge", 0.75, 0.5, 0.1797], ["Ge", 0.125, 0.125, 0.1348], ["Ge", 0.375, 0.375, 0.1348], ["Ge", 0.125, 0.625, 0.1348], ["Ge", 0.375, 0.875, 0.1348], ["Ge", 0.625, 0.125, 0.1348], ["Ge", 0.875, 0.375, 0.1348], ["Ge", 0.625, 0.625, 0.1348], ["Ge", 0.875, 0.875, 0.1348], ["Ge", 0.0049, 0.999, 0.0881], ["Ge", 0.2456, 0.2548, 0.0919], ["Ge", 0.9993, 0.5023, 0.088], ["Ge", 0.2473, 0.7525, 0.0873], ["Ge", 0.5034, 0.9985, 0.0874], ["Ge", 0.7536, 0.2487, 0.0887], ["Ge", 0.496, 0.5014, 0.091], ["Ge", 0.7428, 0.7593, 0.0872], ["Ge", 0.1309, 0.3779, 0.0438], ["Ge", 0.37, 0.1298, 0.0491], ["Ge", 0.1313, 0.882, 0.0382], ["Ge", 0.3725, 0.6234, 0.044], ["Ge", 0.6233, 0.3782, 0.0474], ["Ge", 0.887, 0.1294, 0.0426], ["Ge", 0.6207, 0.8816, 0.0338], ["Ge", 0.8719, 0.6337, 0.0444], ["Ge", 0.0337, 0.2356, 0.9974], ["Ge", 0.2514, 0.0324, 0.9955], ["Ge", 0.978, 0.7719, 0.9971], ["Ge", 0.2685, 0.4846, 0.9955], ["Ge", 0.475, 0.2728, 0.0069], ["Ge", 0.7837, 0.0009, 0.9929], ["Ge", 0.4998, 0.7249, 0.9939], ["Ge", 0.7233, 0.5248, 0.0042], ["Zr", 0.4722, 0.3382, 0.9081], ["Mg", 0.705, 0.3542, 0.8398], ["O", 0.5852, 0.9557, 0.5809], ["O", 0.0247, 0.4636, 0.8841], ["O", 0.5213, 0.3593, 0.8411], ["O", 0.9932, 0.7353, 0.8648], ["O", 0.5064, 0.1455, 0.6466], ["Mg", 0.3113, 0.8557, 0.9134], ["Zr", 0.1872, 0.1301, 0.6749], ["O", 0.9963, 0.542, 0.4987], ["O", 0.7285, 0.2165, 0.5002], ["O", 0.1105, 0.2385, 0.8645], ["Zr", 0.8138, 0.6048, 0.6079], ["O", 0.0037, 0.3128, 0.9513], ["O", 0.7362, 0.5838, 0.7291], ["Mg", 0.8381, 0.703, 0.6979], ["Mg", 0.8499, 0.6293, 0.8562], ["O", 0.3379, 0.2221, 0.7085], ["O", 0.1438, 0.1353, 0.9769], ["Zr", 0.0958, 0.5797, 0.6667], ["Zr", 0.843, 0.2787, 0.6524], ["Mg", 0.2156, 0.1248, 0.5271], ["O", 0.3238, 0.5326, 0.8292], ["O", 0.8174, 0.1032, 0.6465], ["O", 0.7526, 0.4898, 0.5503], ["Mg", 0.3562, 0.6611, 0.6117], ["Mg", 0.9039, 0.8478, 0.5371], ["O", 0.4299, 0.7828, 0.6497], ["O", 0.6934, 0.1644, 0.812], ["O", 0.5619, 0.6657, 0.8347], ["O", 0.4985, 0.5172, 0.9069], ["Mg", 0.15, 0.3536, 0.9143], ["Mg", 0.0454, 0.3206, 0.739], ["Mg", 0.0617, 0.7777, 0.7398], ["O", 0.8759, 0.8809, 0.9735], ["O", 0.7007, 0.7102, 0.5707], ["O", 0.9148, 0.2949, 0.5868], ["O", 0.343, 0.0561, 0.5613], ["Zr", 0.9862, 0.3312, 0.8382], ["O", 0.7875, 0.09, 0.9474], ["Mg", 0.3923, 0.1819, 0.6021], ["O", 0.9378, 0.678, 0.5599], ["Zr", 0.4097, 0.416, 0.7923], ["O", 0.6163, 0.9777, 0.9024], ["O", 0.2875, 0.4588, 0.747], ["Mg", 0.8765, 0.3953, 0.9176], ["Zr", 0.5205, 0.1806, 0.7084], ["O", 0.8936, 0.3088, 0.7116], ["O", 0.1897, 0.042, 0.8025], ["O", 0.5401, 0.0068, 0.4935], ["O", 0.7528, 0.4479, 0.6385], ["O", 0.8057, 0.6778, 0.7999], ["O", 0.7602, 0.3874, 0.7782], ["Zr", 0.4068, 0.6429, 0.8723], ["Mg", 0.2929, 0.1168, 0.7591], ["O", 0.6215, 0.6283, 0.9791], ["O", 0.6643, 0.9229, 0.6543], ["Zr", 0.5091, 0.1757, 0.8199], ["Zr", 0.1054, 0.6022, 0.5521], ["O", 0.9515, 0.8657, 0.6892], ["O", 0.0048, 0.8853, 0.7889], ["O", 0.177, 0.7249, 0.7867], ["Mg", 0.5619, 0.6221, 0.5437], ["O", 0.3151, 0.2832, 0.8998], ["O", 0.4705, 0.5021, 0.506], ["O", 0.594, 0.2039, 0.8853], ["O", 0.1046, 0.1829, 0.5657], ["O", 0.2787, 0.5463, 0.6525], ["O", 0.34, 0.9963, 0.9515], ["O", 0.2014, 0.6954, 0.5055], ["O", 0.1462, 0.1109, 0.4679], ["Zr", 0.6452, 0.4341, 0.7287], ["O", 0.8451, 0.2616, 0.8727], ["O", 0.6503, 0.8703, 0.8057], ["Zr", 0.0487, 0.8367, 0.6333], ["Mg", 0.671, 0.5676, 0.9147], ["Mg", 0.6505, 0.0764, 0.6208], ["O", 0.5179, 0.5632, 0.6022], ["Zr", 0.6321, 0.6922, 0.7738], ["O", 0.0096, 0.7168, 0.9473], ["O", 0.7732, 0.484, 0.8721], ["O", 0.7626, 0.4632, 0.956], ["O", 0.7441, 0.7243, 0.897], ["Mg", 0.5772, 0.9417, 0.7557], ["O", 0.8188, 0.7683, 0.4895], ["O", 0.9522, 0.2193, 0.7893], ["O", 0.7182, 0.693, 0.6506], ["O", 0.5349, 0.3022, 0.7595], ["O", 0.6846, 0.2735, 0.6977], ["O", 0.5316, 0.5348, 0.7632], ["O", 0.41, 0.7368, 0.9499], ["Mg", 0.9973, 0.0847, 0.6036], ["Zr", 0.4539, 0.9309, 0.5427], ["O", 0.4549, 0.7604, 0.5634], ["O", 0.9879, 0.9648, 0.5039], ["O", 0.2954, 0.9858, 0.7055], ["Zr", 0.6245, 0.8322, 0.8667], ["O", 0.3652, 0.8705, 0.4751], ["O", 0.1633, 0.7079, 0.6017], ["O", 0.6376, 0.628, 0.4731], ["Mg", 0.483, 0.0716, 0.9203], ["O", 0.1875, 0.9501, 0.8791], ["Mg", 0.1804, 0.5528, 0.7874], ["O", 0.4949, 0.4012, 0.6789], ["O", 0.4677, 0.0755, 0.7656], ["O", 0.4852, 0.7955, 0.7422], ["Mg", 0.0309, 0.0608, 0.7735], ["O", 0.9905, 0.6214, 0.7232], ["O", 0.1219, 0.414, 0.6899], ["O", 0.947, 0.9179, 0.5922], ["O", 0.4475, 0.8185, 0.8753], ["O", 0.3377, 0.2454, 0.8053], ["O", 0.875, 0.0485, 0.7453], ["O", 0.7446, 0.8271, 0.7344], ["O", 0.5154, 0.2131, 0.9579], ["O", 0.9473, 0.6774, 0.6452], ["O", 0.123, 0.1591, 0.7312], ["Mg", 0.8356, 0.6104, 0.5156], ["Zr", 0.7882, 0.2009, 0.756], ["Zr", 0.1218, 0.8252, 0.8354], ["Zr", 0.3048, 0.3991, 0.6869], ["O", 0.4125, 0.077, 0.8612], ["Zr", 0.5989, 0.7934, 0.6183], ["Zr", 0.3452, 0.8213, 0.7026], ["O", 0.1769, 0.7509, 0.6896], ["O", 0.0323, 0.2157, 0.648], ["O", 0.2361, 0.7117, 0.8816], ["O", 0.6619, 0.0686, 0.7246], ["Zr", 0.5656, 0.4038, 0.6195], ["Mg", 0.8903, 0.8234, 0.9089], ["O", 0.033, 0.4479, 0.7888], ["Mg", 0.8839, 0.5372, 0.7649], ["Zr", 0.7779, 0.3172, 0.5496], ["O", 0.2971, 0.2635, 0.497], ["O", 0.0303, 0.4953, 0.61], ["Zr", 0.7985, 0.9629, 0.695], ["O", 0.8215, 0.9455, 0.8634], ["O", 0.4493, 0.3313, 0.5805], ["O", 0.3898, 0.3877, 0.981], ["Zr", 0.7499, 0.0988, 0.8851], ["O", 0.2018, 0.4494, 0.5573], ["O", 0.1286, 0.9958, 0.6387], ["O", 0.682, 0.2577, 0.5971], ["Mg", 0.1025, 0.6174, 0.9079], ["Zr", 0.239, 0.1123, 0.8565], ["O", 0.8686, 0.373, 0.469], ["Mg", 0.832, 0.8651, 0.7969], ["O", 0.2561, 0.2658, 0.6341], ["Zr", 0.1052, 0.3277, 0.5998], ["Mg", 0.3557, 0.3937, 0.5332], ["O", 0.2031, 0.5045, 0.946]]}, "definitions": "The barrier for holes is the channel's valence edge less the insulator's, and that for electrons is the insulator's conduction edge less the channel's. By our own rule, the glass's valence edge passes over one filled level for every 20 anions, which in oxides usually puts it 0.2 to 0.7 eV under the highest, and with nitrogen can put it further. Its conduction edge passes over up to as many empty levels that are spread over fewer than ten atoms.", "run_times": ["r²SCAN and HSE06 on the channel's crystal in our DFT code (8 atoms): 44 s on 16 vCPUs (Intel Xeon).", "melt, quench and vibrations of the glass with PET-MAD, 6 runs (110 atoms): 1,913 to 2,056 s each on 4 vCPUs (AMD EPYC).", "r²SCAN relaxation of the glass in our DFT code, 6 runs (110 atoms): 125 to 583 s each on 16 vCPUs (AMD EPYC).", "levels of the glass in our DFT code, once with HSE06 and twice with dielectric-dependent PBE0, 6 runs (110 atoms): 225 to 669 s each on 16 vCPUs (AMD EPYC).", "melt and quench of the insulator on the channel with PET-MAD, 10 runs (239 atoms): 632 to 1,253 s each on 16 vCPUs (AMD EPYC, Intel Xeon).", "r²SCAN relaxation of the stack in our DFT code, 10 runs (239 atoms): 244 to 863 s each on 16 vCPUs (AMD EPYC, Intel Xeon)."]}